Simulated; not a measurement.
{"formula": "Bi2O(SO4)2", "space_group": "P-1", "property": "Seebeck coefficient against doping and temperature", "of": {"carriers": "electrons"}, "method": {"name": "Boltzmann equation at a constant relaxation time, on r²SCAN's bands with spin–orbit coupling", "program": "The DFT code and BoltzTraP2 26.3.1", "known_error": "In our only tests with gaps over 1 eV in r²SCAN, on three oxides and TiCoSb, whose gaps reach 2.2 eV, it fell short of all 14 measured coefficients, typically by a third. Our checks add no k-points between the lines that a note describes, so a value can occasionally be off by several times what they show, above all where many bands cross near an edge, as in a supercell."}, "notes": ["Each mass is that of one parabolic band with as many electrons and the same conductivity or Seebeck coefficient.", "While one sign of carrier conducts, the coefficient depends on how the relaxation time changes with energy, and not on its length. The second set of values has scattering in proportion to the density of states, which in doped crystals missed measurements by more, nearly always falling short, and sometimes had the wrong sign.", "The highest power factor is sought among the dopings of 10¹⁷ to 10²¹ per cm³ that give the coefficient the carriers' own sign, and leave the Fermi level within 0.5 eV of the gap.", "Doping only moves the Fermi level in the static crystal's bands, which is crude at 10²¹ per cm³. Phonon drag and polarons are left out, and whether the crystal can be so doped or so heated isn't calculated.", "The remaining notes are on the crystal's structure and ground state.", "With spin–orbit coupling a gap in r²SCAN is usually too narrow, so it needn't be nearer the real one than the gap without."], "caution": "Some of these results are doubtful; see the notes after them.", "structure": {"cell": {"a": 6.752, "b": 11.268, "c": 14.283, "alpha": 79.68, "beta": 88.19, "gamma": 89.53}, "sites": [["Bi", "2i", 0.1561, 0.0062, 0.3629], ["Bi", "2i", 0.1679, 0.4571, 0.8447], ["Bi", "2i", 0.2242, 0.1359, 0.8696], ["Bi", "2i", 0.2493, 0.3676, 0.6217], ["Bi", "2i", 0.321, 0.2688, 0.0888], ["Bi", "2i", 0.3195, 0.7034, 0.6257], ["S", "2i", 0.1844, 0.8133, 0.8141], ["S", "2i", 0.2005, 0.314, 0.3298], ["S", "2i", 0.2562, 0.6675, 0.401], ["S", "2i", 0.263, 0.9462, 0.1152], ["S", "2i", 0.3176, 0.5728, 0.0793], ["S", "2i", 0.3354, 0.0822, 0.5839], ["O", "2i", 0.0215, 0.7765, 0.8841], ["O", "2i", 0.0411, 0.2915, 0.404], ["O", "2i", 0.0951, 0.5971, 0.3708], ["O", "2i", 0.1068, 0.8897, 0.0689], ["O", "2i", 0.1071, 0.8706, 0.7199], ["O", "2i", 0.1293, 0.3758, 0.2386], ["O", "2i", 0.1633, 0.6255, 0.1334], ["O", "2i", 0.1832, 0.7876, 0.4147], ["O", "2i", 0.1959, 0.0097, 0.5352], ["O", "2i", 0.1947, 0.3043, 0.7694], ["O", "2i", 0.1811, 0.9776, 0.206], ["O", "2i", 0.2153, 0.1269, 0.6594], ["O", "2i", 0.2266, 0.4677, 0.042], ["O", "2i", 0.2326, 0.2783, 0.9486], ["O", "2i", 0.2533, 0.5237, 0.6871], ["O", "2i", 0.2906, 0.1943, 0.3148], ["O", "2i", 0.2959, 0.703, 0.7941], ["O", "2i", 0.3245, 0.06, 0.0509], ["O", "2i", 0.3233, 0.8918, 0.8497], ["O", "2i", 0.327, 0.6018, 0.4952], ["O", "2i", 0.3646, 0.3808, 0.3634], ["O", "2i", 0.3842, 0.6607, 0.9955], ["O", "2i", 0.4159, 0.1832, 0.5157], ["O", "2i", 0.4225, 0.6781, 0.3308], ["O", "2i", 0.4301, 0.8624, 0.135], ["O", "2i", 0.4826, 0.5243, 0.1399], ["O", "2i", 0.4943, 1.0007, 0.6275]], "relaxed_in": "r²SCAN", "starting_structure": "a measured one from the Crystallography Open Database"}, "values": {"net_doping_per_cm3": [1e+18, 1e+19, 1e+20, 1e+21], "seebeck_coefficient_microvolt_per_K": {"300 K": [-658, -459, -259, -59], "600 K": [-692, -493, -294, -82], "900 K": [-711, -512, -313, -104]}, "seebeck_coefficient_with_scattering_by_density_of_states_microvolt_per_K": {"300 K": [-661, -462, -260, -33], "600 K": [-685, -486, -286, -72], "900 K": [-704, -506, -306, -98]}, "seebeck_coefficient_by_axis_microvolt_per_K": {"best conducting": {"300 K": [-658, -460, -260, -56], "600 K": [-691, -492, -292, -80], "900 K": [-709, -511, -311, -102]}, "second": {"300 K": [-647, -450, -257, -97], "600 K": [-708, -509, -311, -100], "900 K": [-726, -528, -328, null]}, "third": {"300 K": [-651, -452, -256, -99], "600 K": [-709, -511, -313, -119], "900 K": [-748, -550, -352, -158]}}, "conductivity_over_relaxation_time_1e18_per_ohm_m_s": {"300 K": [0.003, 0.03, 0.29, 2.2], "600 K": [0.0021, 0.021, 0.2, 1.5], "900 K": [0.0015, 0.015, 0.15, 1.2]}, "conductivity_over_relaxation_time_by_axis_1e18_per_ohm_m_s": {"best conducting": {"300 K": [0.0083, 0.083, 0.81, 6.0], "600 K": [0.0058, 0.058, 0.57, 4.2], "900 K": [0.0043, 0.043, 0.42, 3.2]}, "second": {"300 K": [0.00048, 0.0048, 0.045, 0.4], "600 K": [0.00036, 0.0036, 0.035, 0.3], "900 K": [0.00029, 0.0029, 0.028, null]}, "third": {"300 K": [0.00011, 0.0011, 0.0099, 0.075], "600 K": [7.9e-05, 0.00079, 0.0077, 0.064], "900 K": [6.6e-05, 0.00066, 0.0065, 0.057]}}, "fermi_level_above_the_conduction_band_bottom_eV": {"300 K": [-0.15, -0.09, -0.03, 0.06], "600 K": [-0.35, -0.23, -0.1, 0.05], "900 K": [-0.55, -0.37, -0.19, 0.02]}, "conductivity_mass_in_electron_masses": {"300 K": [9.5, 9.5, 9.7, 13], "600 K": [13, 14, 14, 18], "900 K": [18, 18, 19, 24]}, "seebeck_mass_in_electron_masses": {"300 K": [3.6, 3.6, 3.4, 2.0], "600 K": [2.3, 2.3, 2.2, 1.4], "900 K": [1.8, 1.8, 1.7, 1.3]}, "highest_power_factor_over_relaxation_time_1e10_W_per_m_K2_s": {"300 K": 2.2, "600 K": 2.2, "900 K": 2.0}, "doping_at_that_power_factor_per_cm3": {"300 K": 2e+20, "600 K": 3e+20, "900 K": 4e+20}, "seebeck_coefficient_at_that_power_factor_microvolt_per_K": {"300 K": -188, "600 K": -198, "900 K": -201}, "gap_of_these_bands_eV": 3.5}, "ground_state": {"method": "r²SCAN", "program": "dft", "energy_above_hull_meV_per_atom": 0, "magnetic_order": "none"}, "notes_on_the_results": {"notes": ["The electrons are so heavy that they may hop rather than move in bands, which the calculation assumes.", "The bands have a gap of 3.50 eV, against a gap of 4.37 eV without spin–orbit coupling.", "The sums count the calculated bands' states within 1.2 eV of the band edges, with BoltzTraP2's limit on the Fermi function's argument (fd._FD_XMAX) set to 60. For the second set, our script finds the mean squared velocity at each energy in bins of 0.005 meV, on up to eight randomly shifted k-meshes.", "BoltzTraP2 interpolated the bands from 194 k-points that symmetry leaves distinct, and misses further points near the edges by about 2 meV. The crystal's lattice planes lie up to 14.0 Å apart, so each k-point near a band edge was put on a line of 16 across the zone, at right angles to those planes. As a check, the sums were repeated with lines of half as many, and with a Fourier series that is smoother from one line to the next, each time with other random shifts. That changes the given tables of Seebeck coefficients and conductivities by 5% or less, with a coefficient's size taken as at least 86 μV/K and at most 500. Any that it changes by over 5%, or doesn't give, is null, as is an axis's coefficient wherever its conductivity is. So is any mass or power factor that rests on one, or itself changes by over 10%, or whose best doping isn't settled.", "The values without an axis are for grains of all orientations side by side. In so low a symmetry the axes are the conductivity's principal ones, which are found anew at each doping and temperature. It can conduct under 5% as well along the third as it does at best, so the coefficient there is of little use.", "The remaining notes are on the crystal's structure and ground state.", "The ground state's band edges weren't searched for again with spin–orbit coupling, so its gap with that may be too wide.", "Without spin–orbit coupling, a wide gap in r²SCAN of an oxide of Bi is typically within about 10% of the measured edge of absorption."]}, "run_times": {"this_property": ["r²SCAN+SOC single point with band energies, 2 runs (78 atoms, 12 k-points): 4.3 min (bands at 26 k-points) and 8.0 min (bands at 40 k-points) on 16 vCPUs (Intel Xeon).", "r²SCAN+SOC single point with band energies, 3 runs (78 atoms, 12 k-points, bands at 58 k-points): 6.3 to 16 min each on 16 vCPUs (Intel Xeon), summing to 35 min.", "BoltzTraP2, band interpolation and Boltzmann transport, 3 runs (78 atoms, 50 bands): from 22 s (98 irreducible k-points) to 41 s (194 irreducible k-points) on 4 vCPUs (AMD EPYC), summing to 1.7 min.", "Together these used 13 vCPU-hours."]}}